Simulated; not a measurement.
{"material": "amorphous Co₃₁Ni₂₆Fe₂₃B₂₀", "nominal_atomic_percent": {"B": 20.0, "Co": 31.0, "Fe": 23.0, "Ni": 26.0}, "how_its_cells_were_made": "The learned potential PET-OMat-S 1.0 cooled 4 melts of about 100 atoms (starting temperature 2700 to 3000 K) at 74 to 82 K/ps, with its pressure corrected to DFT's, to 45% of their starting temperature, and then to 300 K in a few ps. VASP, in r²SCAN at one k-point, with collinear spin from a ferromagnetic start, then relaxed each glass's atoms and volume at 0 K. So fast a quench leaves more disorder than a real glass has, and the composition may really crystallise or unmix.", "cell": "Number 4 of 4. One cell's values scatter about the glass's.", "atoms_in_the_cell": {"B": 20, "Co": 32, "Fe": 23, "Ni": 26}, "structure": {"method": "A learned potential's quench, relaxed in r²SCAN by VASP.", "cubic_cell_side_angstrom": 10.039, "positions_angstrom": {"B": [[8.36, 2.55, 6.41], [2.26, 5.9, 0.35], [2.26, 3.7, 1.84], [1.89, 7.8, 5.23], [8.58, 2.37, 8.32], [3.64, 1.46, 8.74], [5.28, 3.48, 7.0], [1.73, 7.4, 1.33], [6.15, 9.09, 3.05], [1.16, 7.69, 8.24], [5.23, 5.83, 3.04], [0.55, 1.99, 3.8], [0.79, 0.36, 1.17], [7.07, 4.19, 9.8], [0.01, 4.86, 5.32], [5.15, 6.82, 0.14], [0.7, 8.78, 2.03], [4.82, 9.49, 6.93], [7.89, 1.79, 1.78], [9.74, 4.96, 1.26]], "Co": [[6.38, 2.7, 5.45], [8.53, 6.09, 8.46], [7.24, 3.83, 7.69], [8.03, 4.41, 5.35], [1.13, 6.18, 4.38], [1.11, 9.03, 6.71], [0.13, 2.83, 5.62], [8.85, 8.72, 5.87], [9.72, 6.95, 2.28], [2.71, 7.16, 6.94], [3.99, 3.69, 5.42], [7.22, 2.17, 9.87], [5.26, 2.93, 8.93], [9.05, 3.98, 9.59], [9.46, 0.85, 7.28], [5.68, 2.46, 1.67], [0.8, 9.6, 9.17], [4.77, 7.68, 5.95], [3.8, 6.58, 1.65], [4.6, 1.93, 4.03], [7.08, 6.53, 6.75], [7.96, 3.78, 1.65], [2.4, 1.83, 4.89], [8.77, 6.61, 4.66], [8.0, 0.07, 8.97], [9.15, 8.29, 8.1], [1.59, 5.51, 2.18], [6.28, 3.76, 3.43], [9.48, 1.41, 0.13], [4.32, 9.93, 2.75], [9.0, 8.75, 0.67], [7.35, 5.77, 3.06]], "Fe": [[9.3, 0.46, 2.66], [3.11, 9.54, 5.33], [5.67, 4.88, 1.16], [7.02, 7.97, 9.45], [1.9, 4.47, 6.27], [4.91, 7.66, 8.22], [9.45, 4.63, 3.33], [6.85, 7.95, 4.84], [1.87, 1.27, 7.11], [3.09, 3.44, 8.08], [0.22, 6.75, 6.54], [0.33, 2.75, 1.88], [6.79, 1.45, 7.38], [6.82, 10.0, 1.09], [3.42, 5.92, 4.61], [2.75, 7.63, 9.48], [2.99, 1.87, 2.34], [4.33, 1.54, 6.75], [0.25, 6.75, 9.97], [0.66, 2.82, 8.3], [1.73, 3.81, 3.89], [2.59, 9.39, 1.01], [2.47, 7.97, 3.21]], "Ni": [[0.26, 0.53, 5.1], [3.69, 3.37, 0.56], [4.52, 5.4, 7.05], [1.39, 4.14, 0.14], [3.89, 5.43, 9.38], [4.77, 8.72, 0.51], [6.26, 7.41, 1.78], [6.73, 0.95, 3.28], [6.81, 9.0, 7.09], [1.65, 0.24, 3.16], [5.48, 0.14, 8.76], [1.98, 1.63, 9.99], [8.51, 2.48, 3.74], [5.79, 5.55, 4.98], [4.31, 1.02, 0.51], [7.9, 0.72, 5.35], [8.09, 8.55, 3.0], [3.19, 9.6, 8.14], [6.21, 5.69, 8.89], [1.61, 5.6, 8.34], [0.29, 8.45, 4.1], [3.93, 4.22, 2.88], [4.78, 7.72, 3.63], [5.53, 9.97, 5.09], [9.55, 4.53, 7.21], [7.99, 6.05, 0.71]]}}, "density": {"method": "The volume that VASP's r²SCAN gave after the learned potential's quench.", "known_error": "Against 31 measured amorphous metals it was 3% high on average, and its root-mean-square error in a change was 9%.", "g_per_cm3": 8.06}}